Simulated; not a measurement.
{"series": "Crystals in I4/mmm with 4+4 Al, 4 Cu and 1 X in the primitive cell: Hall coefficients", "what_changes": "the element X, and at times its site or the structure's type", "about": "These values are gathered from the members' own records, and the series may have further members that aren't given here. A pair of members is compared in the methods that have both. The methods disagree on it if two put it in opposite orders, each by more than any stated margin, and it's otherwise too close to tell if one is within that margin. Signs are counted likewise. A percentage is null where the mean size is within the margin. Agreement between methods doesn't show that they're right.", "quantities": [{"quantity": "the mean weak-field Hall coefficient at 295 K, for equal mean free paths, in 1e-10 m³/C", "methods_and_checks": ["Plane-wave PAW DFT, on perfect crystals at zero pressure, some of which may really be disordered, or stable only at another pressure or temperature. The main method is r²SCAN. Every method takes the main one's 0 K lattice. The transport is semiclassical, and the scattering isn't calculated: all states are assumed to have equal paths. The mean is a third of the Hall tensor's trace, and is negative for electrons. Our Hall coefficients missed their lab check, which was fixed beforehand for equal paths. In 15 nonmagnetic compounds at room temperature, two of them silicides and none an aluminide, the main method's differed from the measured ones by a median 59%, with one sign wrong, and 5 of 14 elements' signs were wrong too. For equal times the compounds' differed by 57%, with no sign wrong. With the phonons' own scattering they differed by 39%, with no sign wrong, in the 14 that gave a value. Most of the measurements are of films or were read off figures, and three doubtful ones were left out. Other studies of three of our worst misses, which we looked for only afterwards, differ from those used by up to tenfold and lie nearer to ours, so these figures may overstate our errors up to twofold."], "members": [{"member": "CaCu4Al8 (I4/mmm)", "note": "In r²SCAN its bands' parts of the mean Hall coefficient for equal paths nearly cancel, so unequal scattering could change even its sign.", "r²SCAN": 3.77, "PBEsol": 3.28, "LAK": 3.73, "HSE06": 3.2}, {"member": "YCu4Al8 (I4/mmm)", "note": "For a field along at least one axis, the Hall coefficient's sign depends on the scattering. In r²SCAN its bands' parts of the mean Hall coefficient for equal paths nearly cancel, so unequal scattering could change even its sign.", "r²SCAN": 0.276, "PBEsol": 0.32, "LAK": 0.309, "HSE06": 0.825, "r²SCAN with spin–orbit coupling": 0.305}, {"member": "LuCu4Al8 (I4/mmm)", "note": "For a field along at least one axis, the Hall coefficient's sign depends on the scattering. In r²SCAN its bands' parts of the mean Hall coefficient for equal paths nearly cancel, so unequal scattering could change even its sign.", "r²SCAN": 0.669, "PBEsol": 1.33, "LAK": 0.934, "HSE06": 1.59, "r²SCAN with spin–orbit coupling": 0.721}], "agreement": {"margin": 0.05, "all methods": {"on_each_member's_sign": {"agree": 3, "disagree": 0}, "on_each_pair's_order": {"agree": 3, "disagree": 0}}, "PBEsol against r²SCAN": {"on_each_member's_sign": {"agree": 3, "disagree": 0}, "on_each_pair's_order": {"agree": 3, "disagree": 0}, "mean_difference": 0.0717, "mean_absolute_difference_as_percent_of_the_mean_size": 25.3, "mean_absolute_difference_in_changes_between_members_as_percent_of_their_mean_size": 32.9}, "LAK against r²SCAN": {"on_each_member's_sign": {"agree": 3, "disagree": 0}, "on_each_pair's_order": {"agree": 3, "disagree": 0}, "mean_difference": 0.086, "mean_absolute_difference_as_percent_of_the_mean_size": 7.2, "mean_absolute_difference_in_changes_between_members_as_percent_of_their_mean_size": 8.7}, "HSE06 against r²SCAN": {"on_each_member's_sign": {"agree": 3, "disagree": 0}, "on_each_pair's_order": {"agree": 3, "disagree": 0}, "mean_difference": 0.3, "mean_absolute_difference_as_percent_of_the_mean_size": 43.3, "mean_absolute_difference_in_changes_between_members_as_percent_of_their_mean_size": 42.7}, "r²SCAN with spin–orbit coupling against r²SCAN": {"on_each_member's_sign": {"agree": 2, "disagree": 0}, "on_each_pair's_order": {"agree": 1, "disagree": 0}, "mean_difference": 0.0405, "mean_absolute_difference_as_percent_of_the_mean_size": 8.6, "mean_absolute_difference_in_changes_between_members_as_percent_of_their_mean_size": 5.9}}}, {"quantity": "the mean weak-field Hall coefficient at 295 K, for equal relaxation times, in 1e-10 m³/C", "methods_and_checks": ["Plane-wave PAW DFT, on perfect crystals at zero pressure, some of which may really be disordered, or stable only at another pressure or temperature. The main method is r²SCAN. Every method takes the main one's 0 K lattice. The transport is semiclassical, and the scattering isn't calculated: all states are assumed to have equal times. The mean is a third of the Hall tensor's trace, and is negative for electrons. Our Hall coefficients missed their lab check, which was fixed beforehand for equal paths. In 15 nonmagnetic compounds at room temperature, two of them silicides and none an aluminide, the main method's differed from the measured ones by a median 59%, with one sign wrong, and 5 of 14 elements' signs were wrong too. For equal times the compounds' differed by 57%, with no sign wrong. With the phonons' own scattering they differed by 39%, with no sign wrong, in the 14 that gave a value. Most of the measurements are of films or were read off figures, and three doubtful ones were left out. Other studies of three of our worst misses, which we looked for only afterwards, differ from those used by up to tenfold and lie nearer to ours, so these figures may overstate our errors up to twofold."], "members": [{"member": "CaCu4Al8 (I4/mmm)", "note": "In r²SCAN its bands' parts of the mean Hall coefficient for equal paths nearly cancel, so unequal scattering could change even its sign.", "r²SCAN": 5.13, "PBEsol": 4.5, "LAK": 5.04, "HSE06": 4.44}, {"member": "YCu4Al8 (I4/mmm)", "note": "For a field along at least one axis, the Hall coefficient's sign depends on the scattering. In r²SCAN its bands' parts of the mean Hall coefficient for equal paths nearly cancel, so unequal scattering could change even its sign.", "r²SCAN": 3.6, "PBEsol": 3.77, "LAK": 3.63, "HSE06": 3.89, "r²SCAN with spin–orbit coupling": 3.59}, {"member": "LuCu4Al8 (I4/mmm)", "note": "For a field along at least one axis, the Hall coefficient's sign depends on the scattering. In r²SCAN its bands' parts of the mean Hall coefficient for equal paths nearly cancel, so unequal scattering could change even its sign.", "r²SCAN": 3.87, "PBEsol": 4.06, "LAK": 4.23, "HSE06": 4.5, "r²SCAN with spin–orbit coupling": 3.75}], "agreement": {"margin": 0.05, "all methods": {"on_each_member's_sign": {"agree": 3, "disagree": 0}, "on_each_pair's_order": {"agree": 2, "disagree": 1}}, "PBEsol against r²SCAN": {"on_each_member's_sign": {"agree": 3, "disagree": 0}, "on_each_pair's_order": {"agree": 3, "disagree": 0}, "mean_difference": -0.09, "mean_absolute_difference_as_percent_of_the_mean_size": 7.9, "mean_absolute_difference_in_changes_between_members_as_percent_of_their_mean_size": 53.6}, "LAK against r²SCAN": {"on_each_member's_sign": {"agree": 3, "disagree": 0}, "on_each_pair's_order": {"agree": 3, "disagree": 0}, "mean_difference": 0.1, "mean_absolute_difference_as_percent_of_the_mean_size": 3.8, "mean_absolute_difference_in_changes_between_members_as_percent_of_their_mean_size": 29.4}, "HSE06 against r²SCAN": {"on_each_member's_sign": {"agree": 3, "disagree": 0}, "on_each_pair's_order": {"agree": 2, "disagree": 1}, "mean_difference": 0.0767, "mean_absolute_difference_as_percent_of_the_mean_size": 12.8, "mean_absolute_difference_in_changes_between_members_as_percent_of_their_mean_size": 86.3}, "r²SCAN with spin–orbit coupling against r²SCAN": {"on_each_member's_sign": {"agree": 2, "disagree": 0}, "on_each_pair's_order": {"agree": 1, "disagree": 0}, "mean_difference": -0.065, "mean_absolute_difference_as_percent_of_the_mean_size": 1.7, "mean_absolute_difference_in_changes_between_members_as_percent_of_their_mean_size": 40.7}}}, {"quantity": "the transverse magnetoresistance at 295 K, in 10 T and for a path of 10 nm, in %", "methods_and_checks": ["Plane-wave PAW DFT, on perfect crystals at zero pressure, some of which may really be disordered, or stable only at another pressure or temperature. The main method is r²SCAN. Every method takes the main one's 0 K lattice. The transport is semiclassical, and the scattering isn't calculated: all states are assumed to have equal paths. It's a mean over three axes at right angles, and has no lab check."], "members": [{"member": "CaCu4Al8 (I4/mmm)", "r²SCAN": 3.6, "PBEsol": 3.9, "LAK": 3.6, "HSE06": 4.0}, {"member": "YCu4Al8 (I4/mmm)", "r²SCAN": 3.4, "PBEsol": 3.6, "LAK": 3.3, "HSE06": 3.2, "r²SCAN with spin–orbit coupling": 3.4}, {"member": "LuCu4Al8 (I4/mmm)", "r²SCAN": 3.9, "PBEsol": 4.1, "LAK": 3.7, "HSE06": 3.5, "r²SCAN with spin–orbit coupling": 3.8}], "agreement": {"margin": 0.01, "all methods": {"on_each_member's_sign": {"agree": 3, "disagree": 0}, "on_each_pair's_order": {"agree": 2, "disagree": 1}}, "PBEsol against r²SCAN": {"on_each_member's_sign": {"agree": 3, "disagree": 0}, "on_each_pair's_order": {"agree": 3, "disagree": 0}, "mean_difference": 0.233, "mean_absolute_difference_as_percent_of_the_mean_size": 6.4, "mean_absolute_difference_in_changes_between_members_as_percent_of_their_mean_size": 20.0}, "LAK against r²SCAN": {"on_each_member's_sign": {"agree": 3, "disagree": 0}, "on_each_pair's_order": {"agree": 3, "disagree": 0}, "mean_difference": -0.1, "mean_absolute_difference_as_percent_of_the_mean_size": 2.8, "mean_absolute_difference_in_changes_between_members_as_percent_of_their_mean_size": 40.0}, "HSE06 against r²SCAN": {"on_each_member's_sign": {"agree": 3, "disagree": 0}, "on_each_pair's_order": {"agree": 2, "disagree": 1}, "mean_difference": -0.0667, "mean_absolute_difference_as_percent_of_the_mean_size": 9.2, "mean_absolute_difference_in_changes_between_members_as_percent_of_their_mean_size": 160.0}, "r²SCAN with spin–orbit coupling against r²SCAN": {"on_each_member's_sign": {"agree": 2, "disagree": 0}, "on_each_pair's_order": {"agree": 1, "disagree": 0}, "mean_difference": -0.05, "mean_absolute_difference_as_percent_of_the_mean_size": 1.4, "mean_absolute_difference_in_changes_between_members_as_percent_of_their_mean_size": 20.0}}}]}